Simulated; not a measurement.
{"formula": "GdAlO3", "space_group": "Imma", "property": "magnetocrystalline anisotropy and orbital moments", "method": {"name": "r²SCAN with spin–orbit coupling, in the projected form, by second variation, and then self-consistently", "program": "dft", "known_error": "On insulators of Gd and Eu in our tests, the results that passed our checks missed the measured anisotropy by up to 0.4 meV for each such atom. r²SCAN has no unique form for spins that can tilt. On 60 random magnets with small cells, in the DFT code but with older PAW data and coarser k-meshes, the spin–orbit part in its multicollinear form, which we trust less, differed from the projected form's by a median of 21%, and had the other sign for 6."}, "notes": ["A half-filled f shell has next to no orbital moment, so its own anisotropy is small. In our tests on gadolinium and on compounds of it and of europium, the results that passed our checks missed the measured anisotropy by up to 0.4 meV for each such atom in insulators, in r²SCAN, and by up to 1.8 in metals, in PBEsol.", "The anisotropy is for 0 K, and includes the dipolar energy. We haven't tested the orbital moments against measurements.", "The remaining notes are on the crystal's structure and ground state.", "The gap in r²SCAN is typically 20 to 30% too narrow, by our tests.", "r²SCAN can choose the wrong magnetic order, or give one to a crystal that really has none."], "values": {"anisotropy_constant_MJ_per_m3": 0.0075, "anisotropy_energy_meV_per_magnetic_atom": 0.0024, "easy_axis": "c", "hard_axis": "b", "direction_is_clear_of_the_known_error": false, "orbital_moments_μB": {"spins along c": {"Gd": 0.015}, "spins along a": {"Gd": 0.014}}}, "structure": {"cell": {"a": 5.238, "b": 7.44, "c": 5.287}, "sites": [["Gd", "4e", 0, 0.25, 0.4908], ["Al", "4a", 0, 0, 0], ["O", "4e", 0, 0.25, 0.9221], ["O", "8g", 0.25, 0.0424, 0.25]], "relaxed_in": "r²SCAN", "starting_structure": "a guess, made by putting other elements into another crystal's structure, and relaxing or resizing it with learned potentials"}, "ground_state": {"method": "r²SCAN", "program": "dft", "energy_above_hull_meV_per_atom": 10, "magnetic_order": "antiferromagnetic"}, "notes_on_the_results": {"notes": ["In the calculated order, spins are opposed in all of the Gd–Gd pairs at 3.65 Å and in all at 3.72 Å. The real crystal's pattern can be another.", "Spin–orbit coupling is added to the collinear state by second variation, and then self-consistently. In r²SCAN the spin moments within atomic spheres are Gd ±6.86 μB. Without spin–orbit coupling, and on a rough k-mesh, the gap is about 4.5 eV. With the coupling, the narrowest in the self-consistent runs is 4.29 eV.", "The easiest direction comes out as c. Spins along a cost 0.0024 meV per magnetic atom more, and along b, the hardest, 0.0209. The barrier between the first two is K = 0.0075 MJ/m³, to within about 0.0014 from the k-points and their smearing. K is less than semilocal functionals can miss by for half-filled f shells, so which direction is easier isn't settled.", "In meV per magnetic atom, the energy along a less that along c is made of −0.0001 from spin–orbit coupling in second variation, +0.0025 from making it self-consistent and +0.0001 from the dipolar fields between the atoms (without a sample's shape). Half the change in each element's spin–orbit energy is Gd +0.0139, Al +0.0000, O −0.0010. That splits what two elements cause together equally between them, and would add up to the first part if second order were exact. Here the shares add up to +0.0130, which is far from it, so they are at best a rough guide to which element causes the anisotropy.", "Orbital moments are means over a site's atoms, projected on orthogonalised (Löwdin) atomic orbitals, in second variation, and positive where parallel to the atom's spin.", "The dipolar part is summed over the spin density of the run without spin–orbit coupling. It leaves out each atom's field on itself, taking an atom to be all the points that lie nearest to it. With touching spheres as the atoms, it would be −0.0017 meV per magnetic atom, in place of +0.0001.", "In its projected form, r²SCAN sees the spin density only along the direction that is being tested, so a tilt of the spins away from that direction has no exchange field.", "The finest k-mesh has 864 points, with a smearing of 0.05 eV. The directions are compared by their free energies at that smearing. The PAW data and the cutoff, of 594 eV, are the defaults of the DFT code.", "The remaining notes are on the crystal's structure and ground state.", "The crystal lies 10 meV per atom above another structure of this formula, a measured one (COD 2014561) in space group Pnma."]}, "run_times": {"this_property": ["r²SCAN single point (10 atoms, 108 k-points, spin-polarised): 16 s on 8 vCPUs (Intel Xeon).", "NumPy and SciPy, dipolar sum over the spin density: 6 s on 8 vCPUs (Intel Xeon).", "r²SCAN single point with force-theorem magnetic anisotropy, continued from the converged state (10 atoms, 108 k-points, 864-point k-mesh for the non-self-consistent bands, spin-polarised): 2.2 min on 8 vCPUs (Intel Xeon).", "r²SCAN+SOC single point, 3 runs (10 atoms, 864 k-points, non-collinear): 4.0 to 5.0 min each on 8 vCPUs (Intel Xeon), summing to 14 min.", "Together these used 2.2 vCPU-hours."]}}